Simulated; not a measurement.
{"step": "CCHCHCCHC* → CHCCHCHC* + C*", "covered_by": "CO*, 4 in the cell, or 4.0 a nm²", "face": "Rh(111)", "about": "Part of a network of reactions for the thermal atomic layer deposition of Rh on itself. The slab was cut from the crystal at rev-vdW-DF2's lattice (a = 3.811 Å), and is 6.6 Å thick, with its lowest 50% of atoms held. In rev-vdW-DF2's tests of this slab with Cl, CO and an adatom, a finer k-mesh than the energies' moved an energy of adsorption by up to 0.01 eV (0.6%), a wider cell (where the site was the same) by 0.04 eV (2.1%), and more held layers by 0.06 eV (3.0%), where the percentages are of those energies' mean size. The clean slab has no moment in rev-vdW-DF2, but r²SCAN+rVV10 has a magnetic state that is 3 meV an atom lower, which isn't used.", "method": "Plane-wave PAW DFT in our DFT code. rev-vdW-DF2 made the structures and vibrations, from starts that learned potentials proposed, and r²SCAN+rVV10, optB88-vdW and RPBE are single points on those structures. optB88-vdW is close kin to rev-vdW-DF2, so their agreement shows little. RPBE has no dispersion, so it binds large fragments too weakly, to the slab and to each other. A star marks what is adsorbed. Energies are electronic, with no zero-point energy unless they say so. PET-MAD ran with D3 dispersion. The slab is Rh64, with its lowest 32 atoms held, in a cell of 1.01 nm² by 25 Å, with a dipole correction. Its k-mesh is 2×2 shifted for structures and 3×3 shifted for energies, which are extrapolated from a Gaussian smearing of 0.2 eV. Each energy had a search for lower electronic states. rev-vdW-DF2's also tested for a magnet, and the other methods have spin only where it found one. In a bond or a structure the slab's atoms are marked (s) and the layer's (l), and z is from the slab's highest atom under the layer alone. Atoms count as bonded within 1.22 times the sum of their covalent radii plus 0.1 Å, and hollows of different stacking aren't told apart. Wavenumbers are with the slab held still, so by the reduced mass the stretch of a bond to one of its atoms is too low, by up to about half where that atom is much the lighter. The layer is held still too, so the stretch of a heavy atom's bond to one of its light atoms can be several times too low. The layer's copies are spectators, and whatever the equation names is added to them. Every structure has that same count, which stay whole on the slab but are arranged anew, and its energy is taken against the layer alone, as its own search arranged it, which needn't be the lowest way. What is added can squeeze the spectators into the rest of a small cell, which can cost more than on a wide face at this coverage. Only a metal atom that is added, bare or in a complex, may bond to spectators, and not if one of its ligands is their like. Any other bond to one counts as another species, and so as another step. Whether such a layer would form, or last at a process's temperature, isn't tested here. Each reactant and product is at its lowest found, in a cell of its own with the whole layer.", "the_layer_alone_in_rev-vdW-DF2": {"copies_by_their_bonds": {"C to 3 Rh": 4}}, "search": "The learned potential PET-MAD began 18 scans and 40 guesses with the bonds half made, tried tops in 112 further arrangements of the spectators, and refined the lowest. DFT tried 3 of its lowest paths, and a lower one may exist. Moves between sites, of the spectators too, are taken to be faster than the step.", "known_errors": ["Against 15 barriers of small molecules on Ru, Rh, Ir and NiAl, derived from measurements (three are those of functionals that match molecular beams, one of them RPBE), the mean absolute error was 0.41 eV (46% of the mean size) in rev-vdW-DF2, 0.50 (55%) in r²SCAN+rVV10, 0.35 (39%) in optB88-vdW and 0.16 (18%) in RPBE. On average rev-vdW-DF2 put the 7 from the gas 0.56 eV (77%) too low, the 5 splittings on the surface 0.29 eV (31%) too low and the 3 recombinations 0.28 eV (22%) too high. In rev-vdW-DF2, 29 differences between them of over 0.2 eV (0.87 on average) were 58% off, and 86% had the right sign. So rev-vdW-DF2 missed our pass mark (0.2 eV and 25%, with differences under 50% off and 85% right in sign). RPBE met it. Trends between faces are barely tested. No measured case had a halogen, a precursor or a large ligand, or was on Mo or a silicide.", "That check is of clean faces. Among spectators only two values were checked, water's binding among O on Ru and CO's barrier to burning among O on Rh (with 0.44 of a layer, against the measured 0.5), and the mean absolute error was 0.18 eV (20% of the mean size) in rev-vdW-DF2, 0.33 (37%) in r²SCAN+rVV10, 0.18 (21%) in optB88-vdW and 0.27 (30%) in RPBE. These are too few for a pass.", "A lower arrangement may exist. A fragment that is no step's reactant has seldom had such a start.", "Of 161 random states and tops on covered faces, a search twice as long from another seed found one lower by over 0.1 eV for 29 (18%), by 1.12 eV at most, and only a higher one for 25. It found one for 1 of the 2 that had none.", "In 14 random cases with no spin in the narrower cells, VASP's r²SCAN+rVV10 gave the saddles' heights over their two ends within 0.008 eV of this program's on average (1.0% of their mean size), and 0.04 eV at worst."], "outcome": "The top is a saddle that was converged on DFT's forces, with a negative curvature along its mode. DFT relaxations from its two sides gave the structures before and after it. Those could stop at 0.05 eV/Å, so either may be a shelf and no true minimum.", "top_above_the_reactants_eV": {"covered": {"rev-vdW-DF2": 1.37, "r²SCAN+rVV10": 1.47, "optB88-vdW": 1.26, "RPBE": 1.24, "range": "0.23 eV, 17% of their mean size (0.21 eV without RPBE)"}, "clean": {"rev-vdW-DF2": 1.34, "r²SCAN+rVV10": 1.43, "optB88-vdW": 1.23, "RPBE": 1.16}}, "top_above_the_products_eV": {"covered": {"rev-vdW-DF2": 1.16, "r²SCAN+rVV10": 1.27, "optB88-vdW": 1.14, "RPBE": 1.15, "range": "0.13 eV, 11% of their mean size (0.13 eV without RPBE)"}, "clean": {"rev-vdW-DF2": 1.1, "r²SCAN+rVV10": 1.2, "optB88-vdW": 1.07, "RPBE": 1.08}}, "reaction_energy_eV": {"covered": {"rev-vdW-DF2": 0.22, "r²SCAN+rVV10": 0.2, "optB88-vdW": 0.12, "RPBE": 0.08, "range": "0.14 eV, 90% of their mean size (0.10 eV without RPBE)", "signs": "agree"}, "clean": {"rev-vdW-DF2": 0.24, "r²SCAN+rVV10": 0.23, "optB88-vdW": 0.16, "RPBE": 0.08}}, "rise_of_the_top_from_the_clean_face_eV": {"rev-vdW-DF2": 0.09, "r²SCAN+rVV10": 0.13, "optB88-vdW": 0.06, "RPBE": 0.26, "range": "0.20 eV, 148% of their mean size (0.07 eV without RPBE)", "signs": "agree"}, "rates": {"about": "By transition-state theory, at kT/h over the highest in free energy of the top and the two sides, with no tunnelling, diffusion or count of equivalent paths. Where two fragments meet, a constant is per site, and is to be multiplied by both coverages. The adsorbate's atoms vibrate harmonically on a rigid slab, with imaginary modes and those under 50 cm⁻¹ raised to that, which understates the entropy of what is loosely bound. They leave out the layer's own vibrations and the entropy of its arrangements.", "°C": [200, 300, 400], "forward": {"rev-vdW-DF2_zero_point_change_to_the_top_eV": -0.06, "rev-vdW-DF2_prefactor_over_the_top_at_300_°C_per_s": "2.4e+13", "log10_rate_constant_per_s": {"rev-vdW-DF2": [-0.7, 1.8, 3.6], "r²SCAN+rVV10": [-1.7, 1.0, 2.9], "optB88-vdW": [0.5, 2.9, 4.5], "RPBE": [0.8, 3.0, 4.6], "range": [2.5, 2.0, 1.7], "range_without_RPBE": [2.2, 1.9, 1.6]}}, "backward": {"rev-vdW-DF2_zero_point_change_to_the_top_eV": -0.01, "rev-vdW-DF2_prefactor_over_the_top_at_300_°C_per_s": "4.7e+12", "log10_rate_constant_per_s": {"rev-vdW-DF2": [0.5, 2.6, 4.1], "r²SCAN+rVV10": [-0.8, 1.6, 3.3], "optB88-vdW": [0.7, 2.8, 4.3], "RPBE": [0.5, 2.6, 4.1], "range": [1.5, 1.2, 1.0], "range_without_RPBE": [1.5, 1.2, 1.0]}}}, "in_rev-vdW-DF2": {"apart": {"CCHCHCCHC*": "C to 3 Rh (×3); C to 1 Rh (×3)", "C*": "C to 3 Rh", "CHCCHCHC*": "C to 3 Rh; C to 1 Rh; C to 2 Rh"}, "along_the_path": {"before": {"eV_against_the_top_on_the_structures_mesh": -1.28, "parting_C1–C2_Å": 1.43, "bonded": "C to 3 Rh (×2); C to 1 Rh (×2)"}, "top": {"eV_against_the_top_on_the_structures_mesh": 0.0, "parting_C1–C2_Å": 2.13, "bonded": "C to 3 Rh (×2); C to 1 Rh (×2)"}, "after": {"eV_against_the_top_on_the_structures_mesh": -0.64, "parting_C1–C2_Å": 2.94, "bonded": "C to 3 Rh (×2); C to 2 Rh (×2)"}}, "at_the_top": {"bonds_to_the_slab_Å": {"C1–Rh(s)": [1.88, 1.9, 1.99], "C2–Rh(s)": [2.02], "C4–Rh(s)": [2.05], "C9–Rh(s)": [1.94, 1.99, 2.03]}, "own_bonds_Å": {"C2–H3": 1.09, "C2–C4": 1.36, "C4–C5": 1.43, "C5–H6": 1.09, "C5–C7": 1.37, "C7–H8": 1.09, "C7–C9": 1.43}, "bader_charge_e": -0.57, "bader_charges_e": {"C1": -0.34, "C2": -0.13, "H3": 0.11, "C4": -0.13, "C5": 0.04, "H6": 0.08, "C7": 0.01, "H8": 0.1, "C9": -0.3}, "work_function_eV": {"the_layer_alone": 6.57, "with_it": 5.73}, "wavenumbers_cm-1": "314i 103 204 257 373 387 393 414 484 493 531 543 607 720 743 763 900 996 1043 1107 1141 1319 1433 1438 3051 3073 3101", "to_the_nearest_spectators_Å": ["H8–O(l) 3.08", "C9–C(l) 3.12", "C5–O(l) 3.28"], "structure_Å": "C1 0.00 0.00 1.06; C2 -1.43 -1.33 1.90; H3 -1.91 -0.77 2.72; C4 -0.91 -2.59 1.94; C5 -0.84 -3.54 3.01; H6 -1.18 -3.29 4.02; C7 -0.38 -4.78 2.65; H8 -0.29 -5.64 3.31; C9 -0.05 -4.85 1.26; Rh(s) 1.30 -0.84 -0.01; Rh(s) -0.05 1.58 0.01; Rh(s) -1.46 -0.79 -0.04; Rh(s) -0.08 -3.15 0.15; Rh(s) -1.42 -5.51 -0.03; Rh(s) 1.31 -5.49 0.04; O(l) -1.40 -8.43 2.62; C(l) 2.69 -6.33 1.44; O(l) -4.07 -4.04 2.64"}}, "run_times": ["a search for a fragment's layers with the learned potential PET-MAD (104 atoms): 1,546 s on 16 vCPUs (AMD EPYC).", "anneals by molecular dynamics, and relaxations with a learned potential, and not DFT (72 atoms): 79 s on one shared H100.", "relaxations with a learned potential, and not DFT (72 atoms): 1 s on one shared H100.", "rev-vdW-DF2 relaxation of a slab in our DFT code, 4 runs (72 atoms): 45 to 141 s each on 16 vCPUs (AMD EPYC).", "rev-vdW-DF2 single point on a slab in our DFT code, with a search for lower electronic states, 3 runs (72 to 81 atoms): 24 to 420 s each on 16 vCPUs (AMD EPYC).", "a search for a fragment's poses with the learned potential PET-MAD (73 atoms): 544 s on 16 vCPUs (AMD EPYC).", "a search for a step's saddles with the learned potential PET-MAD, 2 runs (73 to 81 atoms): 404 to 706 s each on 16 vCPUs (AMD EPYC, Intel Xeon).", "a search for a fragment's poses among spectators with the learned potential PET-MAD (81 atoms): 470 s on 16 vCPUs (Intel Xeon).", "rev-vdW-DF2 search for a saddle and its ends in our DFT code, with the learned potential PET-MAD choosing the steps (81 atoms): 1,571 s on 16 vCPUs (Intel Xeon).", "r²SCAN+rVV10 single point on a slab in our DFT code, with a search for lower electronic states, 2 runs (72 to 81 atoms): 129 to 609 s each on 16 vCPUs (AMD EPYC, Intel Xeon).", "optB88-vdW single point on a slab in our DFT code, with a search for lower electronic states, 2 runs (72 to 81 atoms): 48 to 98 s each on 16 vCPUs (AMD EPYC, Intel Xeon).", "RPBE single point on a slab in our DFT code, with a search for lower electronic states, 2 runs (72 to 81 atoms): 36 to 89 s each on 16 vCPUs (AMD EPYC, Intel Xeon).", "rev-vdW-DF2 force constants of an adsorbate by finite differences in our DFT code, 2 runs (81 atoms): 578 to 1,837 s each on 16 vCPUs (AMD EPYC, Intel Xeon)."]}